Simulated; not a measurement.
{"formula": "La12Ni5In", "space_group": "Immm", "property": "orbital make-up of the electronic states", "method": {"name": "r²SCAN, with Löwdin's projections of the states", "program": "our DFT code", "known_error": "In our tests on 61 crystals, our DFT code and VASP agreed within 0.05 eV on a centre and 1 point on a share nine times in ten, but another choice of orbitals often changes a share by 10 to 60% of itself, and typically moves a centre by 0.1 eV, or by 0.3 for an early metal's d and 0.7 for a metal's p."}, "notes": ["Our DFT code projects the states on free atoms' orbitals, made orthogonal by Löwdin's method, and our own script averages over energy, so counts and shares are approximate.", "A shell's centre is the mean energy of the middle 80% of its filled states, over all its element's atoms, and its marks are the means around their 10% and 90% points. Its count includes its share of the bonds, so a formally empty shell has one too.", "Energies are from the Fermi level, and states are counted down to −12 eV, or −17 for La 5d, In 5s and In 5p. A shell may have gaps between its marks, so its centre is a mean and needn't be a level. Weight in a distant band can pull a mark far out, and the centre too.", "Densities of states are of both spins, and are converged to about 5%, except beside narrow peaks and in dips. Those at the Fermi level are averaged over about 0.1 eV, so beside a steep edge they take in its tail.", "The rest of the states lies in shells that aren't named, such as most elements' outer s, or in no orbital, as between the atoms. Most metals' empty p shells aren't projected on, so their neighbours' counts and shares take in part of that weight.", "The d shell of La is wide enough to take in part of the neighbours' states, so its weight in the filled states and at the Fermi level can be too high.", "The f shell of La is empty in the free atom, so its count is mixed in from other states, and its weight in the filled states and at the Fermi level depends much on the projection.", "These states are calculated without spin–orbit coupling, which would split In 5p."], "values": {"filled_shells": {"La 5d": {"electrons_per_atom": 2.3, "centre_eV": -1.5, "lower_mark_eV": -3.1, "upper_mark_eV": -0.3}, "La 4f": {"electrons_per_atom": 0.2, "centre_eV": -1.37, "lower_mark_eV": -2.7, "upper_mark_eV": -0.2}, "Ni 3d": {"electrons_per_atom": 8.8, "centre_eV": -2.15, "lower_mark_eV": -2.7, "upper_mark_eV": -1.5}, "In 5s": {"electrons_per_atom": 1.2, "centre_eV": -5.33, "lower_mark_eV": -5.5, "upper_mark_eV": -3.7}, "In 5p": {"electrons_per_atom": 2.3, "centre_eV": -1.22, "lower_mark_eV": -2.3, "upper_mark_eV": -0.4}}, "states_at_the_fermi_level_per_eV_per_atom": 0.89, "mean_states_per_eV_per_atom_in_ranges_from_the_fermi_level": {"−1.5 to 0 eV": 0.94, "−0.3 to 0 eV": 0.77, "0 to 0.3 eV": 0.96, "0 to 1.5 eV": 1.36}, "shares_at_the_fermi_level_percent": {"La 5d": 68, "Ni 3d": 7, "La 4f": 7, "In 5p": 3, "the rest": 15}, "states_at_the_fermi_level_per_eV_per_atom_of_its_element": {"La 5d": 0.9, "La 4f": 0.095, "Ni 3d": 0.23, "In 5s": 0.05, "In 5p": 0.46}}, "structure": {"cell": {"a": 9.803, "b": 10.108, "c": 10.547}, "sites": [["La", "8l", 0, 0.1858, 0.1964], ["La", "8m", 0.3122, 0, 0.3272], ["La", "8n", 0.3093, 0.1778, 0], ["Ni", "2a", 0, 0, 0], ["Ni", "4g", 0, 0.3671, 0], ["Ni", "4j", 0.5, 0, 0.1275], ["In", "2c", 0.5, 0.5, 0]], "relaxed_in": "r²SCAN", "starting_structure": "a calculated one from the Alexandria database"}, "ground_state": {"method": "r²SCAN", "program": "our DFT code", "energy_above_hull_meV_per_atom": 0, "magnetic_order": "none"}, "notes_on_the_results": {"notes": ["Within 1.5 eV of the Fermi level the density of states, per eV and atom and averaged over about 0.1 eV, is highest (1.97) at the upper end of that range. Within 1.5 eV of the Fermi level it is lowest (0.71) at −0.25 eV."]}, "run_times": {"this_property": ["Our DFT code, r²SCAN single point with density of states (18 atoms, 5×5×5 k-mesh, 10×10×10 k-mesh for the density of states): 91 s on 16 vCPUs (AMD EPYC)."]}}